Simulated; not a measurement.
{"formula": "HfZr2NbO", "space_group": "P4/mmm", "property": "Bader charges", "method": {"name": "r²SCAN, with Bader's analysis of the density", "program": "our DFT code", "known_error": "In our tests on over 100 crystals, our DFT code's and VASP's mean charges of an element differed by 0.01 e in the median, and by about 0.3 e at most, in perchlorates, where our DFT code's match a calculation with all the electrons."}, "notes": ["A Bader charge is not an oxidation state: in a salt it's usually smaller, and in an alloy it also counts how the atoms share the space.", "Our own script averages the atoms' charges, and gives any maximum of the density on a bond between two like atoms of a non-metal or metalloid to those atoms.", "Electrons between the atoms, as in an electride, count as an atom's unless the density has a maximum there.", "The values leave out spin–orbit coupling."], "values": {"mean_charges_e": {"Hf": 0.76, "Zr": 0.95, "Nb": -1.11, "O": -1.56}, "mean_basin_volumes_Å3": {"Hf": 18.4, "Zr": 17.0, "Nb": 27.1, "O": 9.9}}, "structure": {"cell": {"a": 4.519, "c": 4.38}, "sites": [["Hf", "1a", 0, 0, 0], ["Zr", "2e", 0, 0.5, 0.5], ["Nb", "1c", 0.5, 0.5, 0], ["O", "1b", 0, 0, 0.5]], "relaxed_in": "r²SCAN", "starting_structure": "a calculated one from the Alexandria database"}, "ground_state": {"method": "r²SCAN", "program": "our DFT code", "energy_above_hull_meV_per_atom": 93, "magnetic_order": "none"}, "run_times": {"this_property": ["Our DFT code, r²SCAN single point with Bader charges (5 atoms, 972 k-points): 25 s on 4 vCPUs (Intel Xeon)."]}}